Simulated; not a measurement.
{"formula": "Y2RhIrAl", "space_group": "Imm2", "property": "orbital make-up of the electronic states", "method": {"name": "r²SCAN, with Löwdin's projections of the states", "program": "our DFT code", "known_error": "In our tests on 61 crystals, our DFT code and VASP agreed within 0.05 eV on a centre and 1 point on a share nine times in ten, but another choice of orbitals often changes a share by 10 to 60% of itself, and typically moves a centre by 0.1 eV, or by 0.3 for an early metal's d and 0.7 for a metal's p."}, "notes": ["Our DFT code projects the states on free atoms' orbitals, made orthogonal by Löwdin's method, and our own script averages over energy, so counts and shares are approximate.", "A shell's centre is the mean energy of the middle 80% of its filled states, over all its element's atoms, and its marks are the means around their 10% and 90% points. Its count includes its share of the bonds, so a formally empty shell has one too.", "Energies are from the Fermi level, and states are counted down to −12 eV, or −17 for Y 4d and Al 3p. A shell may have gaps between its marks, so its centre is a mean and needn't be a level. Weight in a distant band can pull a mark far out, and the centre too.", "Densities of states are of both spins, and are converged to about 5%, except beside narrow peaks and in dips. Those at the Fermi level are averaged over about 0.1 eV, so beside a steep edge they take in its tail.", "The rest of the states lies in shells that aren't named, such as most elements' outer s, or in no orbital, as between the atoms. Most metals' empty p shells aren't projected on, so their neighbours' counts and shares take in part of that weight.", "The d shell of Y is wide enough to take in part of the neighbours' states, so its weight in the filled states and at the Fermi level can be too high.", "These states are calculated without spin–orbit coupling, which would split Ir 5d."], "structure": {"cell": {"a": 4.077, "b": 8.465, "c": 5.833}, "sites": [["Y", "4d", 0, 0.3019, 0], ["Rh", "2a", 0, 0, 0.2526], ["Ir", "2a", 0, 0, 0.7408], ["Al", "2b", 0, 0.5, 0.4956]], "relaxed_in": "r²SCAN", "starting_structure": "a calculated one from the Open Quantum Materials Database"}, "values": {"filled_shells": {"Y 4d": {"electrons_per_atom": 2.0, "centre_eV": -2.62, "lower_mark_eV": -4.9, "upper_mark_eV": -0.5}, "Rh 4d": {"electrons_per_atom": 8.5, "centre_eV": -2.63, "lower_mark_eV": -4.0, "upper_mark_eV": -1.3}, "Ir 5d": {"electrons_per_atom": 8.1, "centre_eV": -2.82, "lower_mark_eV": -4.1, "upper_mark_eV": -1.4}, "Al 3p": {"electrons_per_atom": 2.1, "centre_eV": -3.22, "lower_mark_eV": -5.0, "upper_mark_eV": -0.6}}, "states_at_the_fermi_level_per_eV_per_atom": 0.49, "mean_states_per_eV_per_atom_in_ranges_from_the_fermi_level": {"−1.5 to 0 eV": 0.55, "−0.3 to 0 eV": 0.39, "0 to 0.3 eV": 0.62, "0 to 1.5 eV": 0.72}, "shares_at_the_fermi_level_percent": {"Y 4d": 41, "Al 3p": 20, "Rh 4d": 12, "Ir 5d": 12, "the rest": 15}, "states_at_the_fermi_level_per_eV_per_atom_of_its_element": {"Y 4d": 0.51, "Rh 4d": 0.3, "Ir 5d": 0.29, "Al 3p": 0.49}}, "ground_state": {"method": "r²SCAN", "program": "our DFT code", "energy_above_hull_meV_per_atom": 0, "magnetic_order": "none"}, "notes_on_the_results": {"notes": ["Within 1.5 eV of the Fermi level the density of states, per eV and atom and averaged over about 0.1 eV, is highest (0.90) at +0.45 eV. Within 1.5 eV of the Fermi level it is lowest (0.37) at −0.20 eV."]}, "run_times": {"this_property": ["Our DFT code, r²SCAN single point with density of states (5 atoms, 11×11×11 k-mesh, 20×20×20 k-mesh for the density of states): 40 s on 16 vCPUs (AMD EPYC)."]}}